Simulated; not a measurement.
{"formula": "Ga5I4Br", "space_group": "I4", "property": "band gap", "method": {"name": "HSE06, without phonons or spin–orbit coupling, but for the values that name the coupling", "program": "dft", "known_error": "In our tests on 31 oxides and halides of Zn, Cd, Ga, In, Ge, Sn or Sb, HSE06's gap was nearly always narrower than the measured one, by 0.55 eV on average."}, "notes": ["The change that spin–orbit coupling makes to the gap is from HSE06 made self-consistent with it.", "Coordinates of k are in the reciprocal axes of the conventional cell."], "values": {"band_gap_eV": 1.81, "gap_type": "direct", "valence_top_at": "zone-boundary point k = (0.5, 0, 0.5)", "conduction_bottom_at": "zone-boundary point k = (0.5, 0, 0.5)", "least_direct_gap_eV": 1.81, "band_gap_with_spin_orbit_eV": 1.76, "least_direct_gap_with_spin_orbit_eV": 1.76}, "structure": {"cell": {"a": 10.177, "c": 6.463}, "sites": [["Ga", "2a", 0, 0, 0], ["Ga", "8c", 0.0969, 0.2901, 0.4937], ["I", "8c", 0.0933, 0.3039, 0.9975], ["Br", "2a", 0, 0, 0.4549]], "relaxed_in": "r²SCAN+rVV10", "starting_structure": "a calculated one from the Alexandria database"}, "ground_state": {"method": "r²SCAN+rVV10", "program": "dft", "energy_above_hull_meV_per_atom": 120, "band_gap_eV": 1.47, "band_gap_with_spin_orbit_eV": 1.43, "magnetic_order": "none"}, "run_times": {"this_property": ["HSE06 single point with band energies, 2 runs (10 atoms): 23 s (3×3×3 k-mesh, bands at 1 k-point) and 80 s (45 k-points, bands at 2 k-points) on 16 vCPUs (Intel Xeon).", "HSE06+SOC single point with band energies (10 atoms, 3×3×3 k-mesh, bands at 1 k-point): 3.0 min on 32 vCPUs (Intel Xeon).", "Together these used 2.0 vCPU-hours."]}}